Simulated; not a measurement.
{"formula": "CuI", "space_group": "F-43m", "property": "the optical frequencies, with the atoms that move in each", "method": {"name": "lattice dynamics at Γ, starting from the crystal as relaxed in r²SCAN+D3", "program": "our DFT code", "run_in": "r²SCAN+D3", "as_run": ["Our DFT code calculated the vibrations at Γ by perturbation theory in r²SCAN+D3, for the relaxed crystal."], "in_general": "The harmonic frequencies at the zone centre of the primitive cell are calculated in the ground state's own method and magnetic order, for a metal or an insulator. They leave out the longitudinal shift, anharmonicity and the rest of the zone, so they can't show that a crystal is stable. Against 15 or more crystals' measurements, r²SCAN's and HSE06's highest frequency was typically 2 or 3% off, more if soft. Our DFT code gives the force constants, or VASP the forces on displaced atoms, from which our own scripts take them. The scripts impose the crystal's symmetry and the acoustic sum rule, and find the modes."}, "notes": ["Our DFT code calculated the vibrations at Γ by perturbation theory in r²SCAN+D3, for the relaxed crystal."], "values": {"lowest_optical_vibration_at_Γ_in_cm⁻¹": 138, "highest_vibration_at_Γ_without_the_longitudinal_shift_in_cm⁻¹": 138}, "structure": {"cell": {"a": 5.98}, "sites": [["Cu", "4a", 0, 0, 0], ["I", "4c", 0.25, 0.25, 0.25]], "relaxed_in": "r²SCAN+D3", "starting_structure": "a measured one from the Crystallography Open Database"}, "notes_on_the_results": {"notes": ["Optical vibrations at Γ in cm⁻¹: 138 (×3). Its kinetic energy is 67% Cu and 33% I. In a polar crystal these are the transverse frequencies.", "Each element's frequency in cm⁻¹, if one of its atoms moved in every primitive cell, all in step, with the other atoms held, as a root mean square over sites and directions: Cu 113 and I 80. The root mean square of all the frequencies at Γ, with the three acoustic ones as zero, is 98 cm⁻¹."]}, "run_times": {"this_calculation": ["Our DFT code, r²SCAN+D3 DFPT Γ-point phonons with their ground state (2 atoms, 7×7×7 k-mesh): 13 s on 4 vCPUs (Intel Xeon)."]}}